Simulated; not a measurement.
{"formula": "AuSn3As2", "space_group": "Immm", "property": "optical response and colour of a metal", "method": {"name": "r²SCAN", "program": "dft", "known_error": "In our tests on 21 metals, its reflectance near 633 nm missed the measured one by 4 percentage points in the median, but by 19 to 28 in copper, TiN and AuAl₂, and in an earlier test by 38 in VN."}, "notes": ["The spectrum is that of independent particles, without local fields or spin–orbit coupling. The free electrons' damping isn't calculated, but taken as 0.1 eV. The transitions between bands are smeared by 0.1 eV, and their lifetimes, which would smooth peaks and dips, are left out.", "A reflectance is a flat surface's at normal incidence, and the colour is that of its mirror reflection in daylight. They and ε are means over polarisations. The film is free-standing and has that mean ε, and the sunlight is AM1.5G. The sphere is far smaller than the wavelength, and a value for a range is a mean over photon energy.", "The lowest plasmon is taken as the first energy at which ε₁ rises through zero with an ε₂ under 2, or under 5 if that zero is sharp. The strongest peak of energy loss can lie far higher. Over 8 eV ε₁ often grazes zero, so the plasmon can be many eV wide, and another zero could have counted. Its energy hasn't been tested against measurement."], "values": {"unscreened_plasma_energy_of_free_electrons_eV": 6.63, "least_unscreened_plasma_energy_over_polarisations_eV": 6.03, "polarisation_of_plasmon_and_onset": "along b", "lowest_plasmon_eV": 15.22, "interband_onset_eV": null, "reflectance_percent": {"450 nm": 77, "550 nm": 78, "633 nm": 79, "650 nm": 79}, "permittivity_at_633_nm": {"ε1": -29, "ε2": 30}, "interband_ε2": {"0.5 eV": 91, "0.75 eV": 74, "1 eV": 83, "1.25 eV": 70, "1.5 eV": 47, "2 eV": 28, "3 eV": 11, "5 eV": 3.3}, "plasmonic_quality_−ε1/ε2_at_633_nm": 0.97, "colour_CIELAB": {"L*": 91, "a*": 1, "b*": 1, "C*": 1}, "sunlight_absorbed_by_an_opaque_piece_percent": 21, "daylight_through_a_10_nm_film_percent": 13, "width_of_hyperbolic_range_eV": 0.0, "absorption_of_a_small_sphere_in_water_um2_per_um3": {"400 to 700 nm": 7.7, "700 to 1350 nm": 1.9}, "mean_interband_ε2_from_800_to_2500_nm": 73}, "structure": {"cell": {"a": 3.999, "b": 5.713, "c": 12.335}, "sites": [["Au", "2a", 0, 0, 0], ["Sn", "2d", 0.5, 0, 0.5], ["Sn", "4j", 0.5, 0, 0.1664], ["As", "4i", 0, 0, 0.3304]], "relaxed_in": "r²SCAN", "starting_structure": "a calculated one from the Alexandria database"}, "ground_state": {"method": "r²SCAN", "program": "dft", "energy_above_hull_meV_per_atom": 44, "magnetic_order": "none"}, "notes_on_the_results": {"notes": ["The free electrons' plasma energy is 6.63 eV (6.1 along a, 7.6 along b and 6.0 along c). The plasmon is given for light polarised along b, where the crystal conducts best. With the transitions between bands, the lowest plasmon lies at 15.22 eV, where that polarisation's ε₁ rises through zero and ε₂, with the free electrons' part, is 0.46.", "For light polarised along b, the ε₂ of the transitions between bands is already over 1 at 0.3 eV, the lowest energy that is looked at, so no onset is given. A clear window, in which it stays under 1 just above the plasmon, is looked for only where the plasmon lies under 5 eV.", "At 633 nm, depending on the polarisation, it reflects 78% along a, 80% along b and 80% along c, a contrast of 2 points.", "The absorption of a small sphere of it in water has no strong, clear peak between 0.5 and 5 eV, but rises to 142 μm² per μm³ by 5 eV. The sphere's plasmon needs ε₁ near −3.5 and a small ε₂.", "From 0.88 eV to 1.03 eV, ε₁ is negative for one polarisation and positive for another. But to count as hyperbolic it has to be larger in size than ε₂ in both, and no such range is 0.05 eV wide. Within that stretch it comes nearest at 0.96 eV, where ε is 4.9 + 84i along a, −36 + 71i along b and −26 + 102i along c."]}, "run_times": {"this_property": ["r²SCAN single point with independent-particle optics (6 atoms, 480 k-points, 240-point k-mesh for the optics, 88 bands, k·p interpolation between the k-points): 65 s on 4 vCPUs (AMD EPYC)."]}}